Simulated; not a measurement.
{"property": "capture of carriers at a defect's level", "host": "monoclinic HfO₂", "formula": "HfO2", "space_group": "P2_1/c", "defect": "F on a site of O next to Nb on a site of Hf", "symbol": "F_O–Nb_Hf", "level": "(-1/-2)", "lies_on": "site 1 of O's 2 kinds (4 Hf at a mean 2.20 Å in the crystal)", "method": "Every value is calculated by DFT, and not measured, in our plane-wave PAW DFT code. Each is under its method's name: the screened hybrid HSE06; DD-r²SCAN, which is r²SCAN with a share of 1/ε∞ = 0.22 of unscreened exact exchange; the middle-range hybrid HISS; or plain r²SCAN, whose gap is too narrow. The cell has 144 sites, on r²SCAN's lattice, with one mean-value k-point and smooth cutoffs centred on 510 eV (HSE06 and HISS) and 570 eV (DD-r²SCAN and r²SCAN). Each charge's start came from a search of many sites, shapes and spins in r²SCAN and HSE06, on an earlier build. HSE06 relaxed those starts. To find two states that a downhill path joins, one charge's structure is then given the other charge and relaxed. Each method relaxed both states at those spins, and followed each along the line through the minima, with closed shells kept unpolarised. Lower electronic states were searched for at both minima's structures, and not at the other points. The points take a looser SCF tolerance than the default, which moved a test's energy by under 0.2 meV. Where the carrier leaves its orbital on the defect, the difference of the two curves is extended as a straight line. Levels have Kumagai and Oba's correction (Phys. Rev. B 89, 195205), and count from that method's own band edges. The ions beyond the cell are added, as a second vibration that a point charge displaces, to the relaxation energies, Huang–Rhys factors, light, barriers and cross-sections. Cross-sections follow Alkauskas, Yan and Van de Walle (Phys. Rev. B 90, 075202), on each method's anharmonic curves. All take HSE06's electron–phonon coupling with the bands within 26 meV of the edge, uncorrected for the cell's charge, and a point charge's Sommerfeld factor at HSE06's harmonic mean mass. That analysis is by our own code. There is no spin–orbit coupling, dispersion term, vibrational entropy or narrowing of the gap by vibrations.", "lab_check": {"result": "This kind missed most of the marks that were set before it was compared with measurements. Only its levels passed. The figures are HSE06's, mostly for Si, Ge and GaN, and no gate oxide or silicon nitride was checked.", "levels": "Passed in HSE06 and DD-r²SCAN, and missed in the other two. 55 of 57 were found, and missed by 0.13 eV on average (10% of the gap), and by up to 0.67. DD-r²SCAN's missed by 0.13, HISS's by 0.18 and r²SCAN's by 0.28. Differences within a host missed by 0.14 eV, which is 90% of their mean size, though those over 0.2 eV had the right sign in 93% of pairs. The only three in oxides (Ga₂O₃ and ZnO) were all about 0.4 eV too shallow (34 to 71% of their depth). HSE06's gaps of GaN and AlN are 8% too narrow, and the other hybrids' 5 to 16% too wide. Oxides' gaps may be further off.", "relaxation_energies": "Missed. 20 were too large by 0.17 eV on average (53% of the measured mean), as an offset and not a factor, and the other hybrids' were larger still. In GaN about 0.07 eV of that comes from how the measured ones are defined. Changes within a host were good to 28%, and those over 0.1 eV had the right sign in 96% of pairs. Ten phonon energies were 37% too low, largely as they leave out the ions beyond the cell.", "light": "Missed. All 16 energies were too low, by 0.45 eV on average (17%; DD-r²SCAN's missed by 12% and HISS's by 11%) and by up to 1.3 in ZnO, though changes over 0.2 eV within a host all had the right sign. Ten widths in GaN were within 11% on average, but their order was unreliable.", "cross_sections": "Missed badly. 30 of 44 got a value. The 16 that release under three times their relaxation energy were off by a median factor of 10, and by up to 10⁵. The other 14 were off by a median factor of about 6,000, and by up to 10¹⁰ or more, nearly all too low, as were all 7 at attractive centres.", "barriers": "Missed. The cross-sections' own had a value for only 11, which missed by 0.02 eV on average, or as much as their size. Of the 16 classical barriers on the curves, 8 were under 0.1 eV, and the rest were 0.12 to 2.3 eV. So a high barrier or a small cross-section here doesn't show that the real capture is slow."}, "known_error": "A random sample, of 69 levels of 25 defects, was repeated in HSE06 in a cell about twice as large, at one k-point. In gaps over 2 eV the levels moved by 0.3% of the gap on average, the relaxation energies by 1.5% of their mean and the barriers by 5% of theirs. In narrower gaps those were 1.3%, 7% and 27%, the last mostly in a few cases. Cross-sections typically moved under twofold, but at worst by over 10⁵ (in Ge). By the later, fuller set of those repeats, about one in nine distances between the minima, and one in seven Huang–Rhys factors, moved by 10% or more. Searching 26 crossings in all coordinates changed their barriers by about 20% of their mean, and lowered 5 by over 0.1 eV. In a small cell, VASP's HSE06 repeated 172 sums of the two relaxation energies to 0.3% of their mean in the wider gaps, and to 0.5% in the narrower. In one more it ended in another electronic state, and was 55% higher. A barrier that rests on an extended curve is rough. Searching 61 defects again, with three times the random moves, found a lower state at 7 of their 183 stable charges (4%).", "definitions": "Q is the mass-weighted distance along the straight line from the higher charge's minimum (x = 0) to the lower's (x = 1). A charge's relaxation energy is its energy at the other's structure above its own minimum. Its phonon energy is from the cell's curvature along Q about that minimum, and its Huang–Rhys factor counts the phonons in its relaxation. A barrier on the curves is the least classical energy at which the two states meet, with the carrier at its band's edge. Tunnelling or a crossing off the line can make a real activation energy far lower, and a repulsive centre's field adds to it. Marcus's is (released − λ)²/4λ, for the mean relaxation energy λ, where the two are within twofold. A capture is inverted if it releases more than the final charge's relaxation energy. Light's energies are vertical ones, between the level and that band's edge. They're given where they lie in the gap and both charges keep the carrier on the defect, and don't show that it glows. A width is at half height, for a Gaussian. It takes one vibration along the line for all those in the cell, and so is narrower than they would give wherever soft and stiff ones both take part. A cross-section is for direct capture by many phonons alone, into one final structure, and is the coefficient over √(3kT/m), with the density-of-states mass. It leaves out capture through excited or hydrogen-like states, other vibrations, Auger capture and light, so a real one can be far larger. The carrier is taken to be in its band, though many oxides trap holes by themselves. A host's atom between the sites, with an empty site beside it, has sometimes just swung aside by about 1 Å, with its bonds whole. A small v is a vacancy.", "notes_with_values_in_HSE06_unless_they_name_another_method": ["In this host HSE06 traps a hole with no defect, about 0.11 eV from its band's edge. So a defect binds one only by as much as its level is deeper than that.", "Some of these results are doubtful; see the notes after them."], "band_gap_eV": {"HSE06": 5.72, "DD-r²SCAN": 6.58, "HISS": 6.58, "r²SCAN": 4.59}, "level_above_valence_band_eV": {"HSE06": 5.05, "DD-r²SCAN": 5.5, "HISS": 5.75, "r²SCAN": 4.24}, "distance_between_the_minima_u½Å": {"HSE06": 2.36, "DD-r²SCAN": 6.21, "HISS": 6.31, "r²SCAN": 2.23}, "longest_move_of_an_atom_Å": {"HSE06": 0.18, "DD-r²SCAN": 1.05, "HISS": 1.08, "r²SCAN": 0.16}, "part_of_each_relaxation_energy_from_ions_beyond_the_cell_eV": 0.28, "states": [{"charge": -1, "net_spin_μB": 1, "structure_in_HSE06": "One F lies between the sites, with 3 Hf at 2.09 to 2.42 Å and 5 O at 2.37 to 2.58 Å. One Nb lies on a 7-fold site of Hf, with 6 O at 2.01 to 2.30 Å. A 4-fold site of O is empty, 1.25 Å from the F and 2.13 Å from the Nb. Those two atoms are 3.38 Å apart.", "relaxation_energy_eV": {"HSE06": 0.84, "DD-r²SCAN": 0.93, "HISS": 0.98, "r²SCAN": 0.79}, "phonon_energy_meV": {"HSE06": 29, "DD-r²SCAN": 21, "HISS": 21, "r²SCAN": 29}, "Huang_Rhys_factor": {"HSE06": 23.0, "DD-r²SCAN": 34.0, "HISS": 36.0, "r²SCAN": 21.0}}, {"charge": -2, "net_spin_μB": 2, "structure_in_HSE06": "One F lies between the sites, with 3 Hf at 2.08 to 2.45 Å and 6 O at 2.38 to 2.67 Å. One Nb lies on a 7-fold site of Hf, with 6 O at 2.12 to 2.27 Å. A 4-fold site of O is empty, 1.42 Å from the F and 2.03 Å from the Nb. Those two atoms are 3.45 Å apart.", "relaxation_energy_eV": {"HSE06": 0.81, "DD-r²SCAN": 1.39, "HISS": 1.47, "r²SCAN": 0.72}, "phonon_energy_meV": {"HSE06": 29, "DD-r²SCAN": 27, "HISS": 28, "r²SCAN": 29}, "Huang_Rhys_factor": {"HSE06": 21.0, "DD-r²SCAN": 44.0, "HISS": 46.0, "r²SCAN": 18.0}}], "electron_capture": {"reaction": "F_O–Nb_Hf(-1) + e⁻ → F_O–Nb_Hf(-2)", "centre": "repulsive", "energy_released_eV": {"HSE06": 0.67, "DD-r²SCAN": 1.08, "HISS": 0.82, "r²SCAN": 0.34}, "barrier_on_the_curves_eV": {"HSE06": 0.01, "DD-r²SCAN": 0.04, "r²SCAN": 0.06}, "Marcus's_barrier_eV": {"HSE06": 0.01, "DD-r²SCAN": 0.0, "HISS": 0.03, "r²SCAN": 0.06}, "absorbed_light_that_frees_the_carrier_eV": {"HSE06": 1.51, "DD-r²SCAN": 2.0, "HISS": 1.8, "r²SCAN": 1.13}, "direct_multiphonon_cross_section_at_300_K_cm²": {"HSE06": 5e-18, "r²SCAN": 7.8e-19}, "in_HSE06": {"coupling_eV_per_u½Å": 0.0066, "coupling_taken_at": "F_O–Nb_Hf(-2)", "Sommerfeld_factor_at_300_K": 0.009, "coefficient_at_300_K_cm³_per_s": 4.6e-11, "cross_section_cm²": {"150 K": 1.4e-18, "450 K": 8e-18}, "its_activation_energy_near_300_K_eV": 0.04}}, "hole_capture": {"reaction": "F_O–Nb_Hf(-2) + h⁺ → F_O–Nb_Hf(-1)", "centre": "attractive", "energy_released_eV": {"HSE06": 5.05, "DD-r²SCAN": 5.5, "HISS": 5.75, "r²SCAN": 4.24}, "barrier_rests_on_an_extended_curve_in": "DD-r²SCAN", "barrier_on_the_curves_eV": {"HSE06": "over 2.5", "DD-r²SCAN": "over 2.5", "HISS": "over 2.5", "r²SCAN": "over 2.5"}, "Marcus's_barrier_eV": {"HSE06": "over 2.5", "DD-r²SCAN": "over 2.5", "HISS": "over 2.5", "r²SCAN": "over 2.5"}, "emitted_light_eV": {"HSE06": 4.21, "DD-r²SCAN": 4.58, "HISS": 4.78, "r²SCAN": 3.46}, "its_width_at_0_K_eV": {"HSE06": 0.47, "HISS": 0.4, "r²SCAN": 0.46}, "doubts_on_the_cross_section": "In HSE06 the capture releases over three times its relaxation energy, where one vibration gives far too little, and other routes usually take over. An attractive centre often captures much faster through its hydrogen-like states.", "direct_multiphonon_cross_section_at_300_K_cm²": {"HSE06": "under 1e-24", "r²SCAN": "under 1e-24"}, "in_HSE06": {"coupling_eV_per_u½Å": 0.014, "coupling_taken_at": "F_O–Nb_Hf(-1)", "Sommerfeld_factor_at_300_K": 30.0}}, "agreement_between_methods": {"the_level_lies": {"in the gap's upper half": "HSE06, DD-r²SCAN, HISS and r²SCAN"}, "the_lower_barrier_on_the_curves_is": {"the electron's": "HSE06, DD-r²SCAN, HISS and r²SCAN"}, "the_electron's_capture_is": {"not inverted": "HSE06, DD-r²SCAN, HISS and r²SCAN"}, "the_hole's_capture_is": {"inverted": "HSE06, DD-r²SCAN, HISS and r²SCAN"}, "range_of_λ_among_the_hybrids_as_percent_of_its_mean": 37}, "atoms_in_HSE06": {"orbital_that_takes_the_carrier": "By Löwdin's projections at x = 0.5 and one k-point, which can make like atoms differ, it has 74% on Nb1 (mostly d), and 1% on the half of the atoms that is furthest from the defect.", "bonds_and_near_distances_that_change_most_Å_from_-1_to_-2": ["O1–Nb1 2.011 → 2.123", "O4–Nb1 2.186 → 2.270", "Hf4–O4 2.245 → 2.185", "O5–Nb1 2.206 → 2.262", "Hf3–O10 2.026 → 2.082", "O3–Nb1 2.133 → 2.187"], "columns": "atom | place at x = 0, in Å from the defect's middle | move to x = 1, in Å | moments at x = 0 and 1, in μB | Bader charges likewise", "nearest_atoms": ["F1 | 1.19 0.75 -0.63 | 0.10 0.14 -0.07 | 0.00 0.00 | -0.85 -0.85", "Nb1 | -1.39 -0.90 0.80 | 0.10 -0.01 -0.07 | 0.77 1.39 | 1.78 1.42", "O1 | -2.60 0.51 1.58 | 0.00 0.04 -0.01 | 0.04 0.05 | -1.33 -1.34", "Hf1 | 0.79 1.58 1.24 | -0.01 -0.04 -0.03 | 0.00 0.09 | 2.68 2.62", "O2 | -2.11 -0.35 -1.08 | -0.09 0.09 -0.01 | 0.00 0.04 | -1.35 -1.35", "O3 | -3.12 -2.10 0.46 | 0.02 -0.01 0.01 | 0.02 0.02 | -1.33 -1.34", "Hf2 | -0.94 1.16 -1.71 | 0.01 0.00 0.00 | -0.01 0.00 | 2.61 2.55", "O4 | -0.71 -2.42 2.22 | 0.01 -0.05 0.04 | 0.01 0.03 | -1.39 -1.40", "O5 | -0.23 0.08 2.41 | 0.03 0.02 0.03 | 0.01 0.04 | -1.41 -1.41", "Hf3 | 1.32 -1.40 -1.38 | -0.04 0.05 0.04 | 0.03 0.08 | 2.73 2.65", "O6 | -0.27 -2.50 -0.41 | 0.01 -0.07 0.01 | 0.03 0.05 | -1.41 -1.41", "O7 | 0.59 0.03 -2.81 | 0.01 0.01 -0.01 | 0.00 0.00 | -1.41 -1.41", "O8 | 3.19 -0.48 -1.19 | 0.00 0.00 0.00 | 0.00 0.00 | -1.35 -1.35", "O9 | -0.33 2.71 -0.37 | -0.02 0.02 -0.01 | 0.00 0.01 | -1.41 -1.41", "Hf4 | -1.80 -3.98 3.40 | 0.01 0.01 0.00 | 0.00 0.01 | 2.77 2.77", "O10 | 2.43 -2.94 -2.08 | -0.02 0.00 0.01 | 0.00 0.00 | -1.35 -1.36"]}, "curves_in_HSE06": {"columns": "x | Q in u½Å | the cell's energy in eV above its own minimum, of F_O–Nb_Hf(-1) | of F_O–Nb_Hf(-2). Brackets mark a point that the curve leaves out, as one charge's electrons are changing their state there or before it, and a dash one that wasn't obtained.", "points": ["-2.21 | -5.21 | 2.451 | –", "-1.63 | -3.83 | 1.403 | –", "-1.06 | -2.50 | 0.598 | –", "-0.51 | -1.19 | 0.137 | (1.082)", "0.00 | 0.00 | 0.000 | 0.524", "0.25 | 0.59 | 0.034 | 0.303", "0.50 | 1.18 | 0.138 | 0.137", "0.75 | 1.77 | 0.312 | 0.035", "1.00 | 2.36 | 0.559 | 0.000", "1.50 | 3.53 | 1.275 | 0.148", "2.00 | 4.71 | 2.306 | 0.608", "2.51 | 5.91 | 3.672 | 1.405", "3.04 | 7.16 | 5.449 | 2.603"]}, "host_crystal": {"primitive_cell_Å": ["5.1136 0.0000 -0.0068", "0.0000 5.1816 0.0000", "-0.8647 0.0000 5.2237"], "supercell_matrix": [[-1, 2, -1], [1, 2, 1], [2, -1, -1]], "nearest_image_Å": 12.4, "means_over_directions_in_r²SCAN": {"optical_permittivity": 4.55, "static_permittivity": 17.6, "mean_longitudinal_optical_phonon_meV": 83}, "masses_of_one_band_and_valley_in_HSE06": {"electron": {"density_of_states": 1.6, "harmonic_mean": 1.3}, "hole": {"density_of_states": 3.1, "harmonic_mean": 2.7}}}, "notes_on_the_results": {"notes_with_values_in_HSE06_unless_they_name_another_method": ["This F_O–Nb_Hf(-1) lies 0.58 eV above the lowest that was found at that charge, which lies on site 2 of O's 2 kinds (3 Hf at a mean 2.08 Å in the crystal). The level between the two charges' lowest states, which needs a change of site, is at 5.63 eV from the valence band's edge.", "In F_O–Nb_Hf(-1), F has left its site.", "F_O–Nb_Hf(-1) is never the lowest charge (a negative U), by at least 0.05 eV: 0 and -3 are equal at 5.60 eV from the valence band's edge, though their lowest states and its own aren't all on one kind of site.", "In F_O–Nb_Hf(-2), F has left its site.", "F_O–Nb_Hf(-2) is never the lowest charge (a negative U), by at least 0.08 eV: 0 and -3 are equal at 5.60 eV from the valence band's edge, though their lowest states and its own aren't all on one kind of site.", "In DD-r²SCAN and HISS an atom ended over 0.25 Å from its start, so the values are for another structure than HSE06's.", "In DD-r²SCAN the carrier changes its orbital on the defect between the minima. The curves keep to one orbital, so barriers beyond that change are less sure.", "In DD-r²SCAN and HISS an atom moves by over 0.6 Å, so one straight vibration describes the change only roughly."]}, "run_times": ["HSE06 relaxation and search for lower electronic states in our DFT code, 4 runs (144 atoms): 46 to 48 s each on one H100.", "HSE06 in our DFT code: both charges' relaxations, the points of both curves, and the searches for lower electronic states (144 atoms): 341 s on one H100.", "HSE06 relaxation of the perfect supercell, and band edges in the primitive cell, in our DFT code (144 atoms): 19 s on one H200.", "HSE06 electron–phonon couplings with the band edges in our DFT code (144 atoms): 246 s on one H100.", "DD-r²SCAN in our DFT code: both charges' relaxations, the points of both curves, and the searches for lower electronic states (144 atoms): 768 s on one H100.", "DD-r²SCAN relaxation of the perfect supercell, and band edges in the primitive cell, in our DFT code (144 atoms): 26 s on one H200.", "HISS in our DFT code: both charges' relaxations, the points of both curves, and the searches for lower electronic states (144 atoms): 647 s on one H100.", "HISS relaxation of the perfect supercell, and band edges in the primitive cell, in our DFT code (144 atoms): 49 s on one H200.", "r²SCAN in our DFT code: both charges' relaxations, the points of both curves, and the searches for lower electronic states (144 atoms): 2,204 s on 32 vCPUs (AMD EPYC 9755).", "r²SCAN relaxation of the perfect supercell, and band edges in the primitive cell, in our DFT code (144 atoms): 21 s on 32 vCPUs (AMD EPYC)."]}